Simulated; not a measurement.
{"formula": "Ba3Lu4O9", "space_group": "R32", "property": "band gap", "method": {"name": "HSE06, without phonons or spin–orbit coupling, but for the values that name the coupling", "program": "dft"}, "notes": ["The change that spin–orbit coupling makes to the gap is from HSE06 made self-consistent with it."], "values": {"band_gap_eV": 4.7, "gap_type": "direct", "valence_top_at": "Γ", "conduction_bottom_at": "Γ", "least_direct_gap_eV": 4.7, "band_gap_with_spin_orbit_eV": 4.67, "least_direct_gap_with_spin_orbit_eV": 4.67}, "measured": ["Measured on Ba3Lu4O9 (R3): band gap 5.64 eV (powder, diffuse reflectance)."], "structure": {"cell": {"a": 6, "c": 24.89}, "sites": [["Ba", "3a", 0, 0, 0], ["Ba", "6c", 0, 0, 0.4183], ["Lu", "6c", 0, 0, 0.157], ["Lu", "6c", 0, 0, 0.2819], ["O", "9d", 0.5498, 0, 0], ["O", "18f", 0.0122, 0.4611, 0.4436]], "relaxed_in": "r²SCAN", "starting_structure": "a calculated one from the Open Quantum Materials Database"}, "ground_state": {"method": "r²SCAN", "program": "dft", "energy_above_hull_meV_per_atom": 8, "band_gap_eV": 3.6, "magnetic_order": "none"}, "notes_on_the_results": {"notes": ["The remaining notes are on the crystal's structure and ground state.", "The crystal lies 8 meV per atom above another structure of this formula, one from the Materials Project in space group R3."], "on_the_method": {"known_error": "In our tests on crystals other than halides to which it gave 4 to 6 eV, HSE06 missed 14 measured band gaps by 0.4 eV on average, nearly always too narrow, and 28 edges of absorption by as much, either way."}}, "run_times": {"this_property": ["HSE06 single point with band energies (16 atoms, 25 k-points, bands at 4 k-points): 2.8 min on 16 vCPUs (Intel Xeon).", "r²SCAN+SOC single point with band energies (16 atoms, 25 k-points, with a search for the band edges): 4.4 min on 16 vCPUs (Intel Xeon).", "HSE06+SOC single point (16 atoms, 25 k-points): 8.3 min on 16 vCPUs (Intel Xeon).", "Together these used 4.1 vCPU-hours."]}}